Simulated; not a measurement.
{"formula": "Mg2Au2In", "space_group": "P4/mbm", "property": "plasma frequency and Fermi velocity", "method": {"name": "r²SCAN", "program": "The DFT code and BoltzTraP2 26.3.1", "known_error": "In our tests on 28 metals, its plasma frequencies missed the measured ones by 13% in the median and were mostly too high, most of all in the magnets Fe and FeSn, at 1.7 and 2.6 times the measured."}, "notes": ["BoltzTraP2 interpolated the bands from 12483 irreducible k-points. The sums over the Fermi surface are at 300 K, without spin–orbit coupling. The plasma frequency is Drude's, unscreened. All electrons are taken to have one mean free path λ, which isn't calculated. Correlations that make electrons heavier are left out."], "caution": "The crystal's structure or ground state is in some doubt; see the notes after the results.", "structure": {"cell": {"a": 7.503, "c": 3.46}, "sites": [["Mg", "4g", 0.1569, 0.6569, 0], ["Au", "4h", 0.3612, 0.8612, 0.5], ["In", "2b", 0, 0, 0.5]], "relaxed_in": "r²SCAN", "starting_structure": "a calculated one from the Alexandria database"}, "values": {"plasma_frequency_eV": 6.86, "rms_fermi_velocity_1e5_m_per_s": 11.4, "resistivity_times_mean_free_path_1e-16_ohm_m2": 12.5, "lowest_plasma_frequency_eV": 6.72, "highest_plasma_frequency_eV": 7.13, "resistivity_times_mean_free_path_along_best_axis_1e-16_ohm_m2": 11.5, "resistivity_times_mean_free_path_along_worst_axis_1e-16_ohm_m2": 13.0}, "ground_state": {"method": "r²SCAN", "program": "dft", "energy_above_hull_meV_per_atom": 30, "magnetic_order": "none"}, "notes_on_the_results": {"notes": ["The plasma frequency is 6.72 eV in the ab plane and 7.13 along c, with a root mean square of 6.86. On their own k-mesh, these sums have 0.27 states per eV and atom at the Fermi level.", "The resistivity times λ is 13.0 × 10⁻¹⁶ Ω m² in the ab plane and 11.5 along c, with a harmonic mean of 12.5.", "The remaining notes are on the crystal's structure and ground state.", "Another structure of this formula, one built by analogy with a form of Sc₂Au₂In, in space group P4_2/mnm, lies 6 meV per atom below the crystal."]}, "run_times": {"this_property": ["r²SCAN single point with band energies (10 atoms, 216 k-points, bands at 54 k-points): 15 s on 4 vCPUs (AMD EPYC).", "r²SCAN single point with band energies, 25 runs (10 atoms, 216 k-points): from 9 s (bands at 120 k-points) to 35 s (bands at 1,249 k-points) on 16 vCPUs (AMD EPYC), summing to 9.4 min.", "BoltzTraP2, band interpolation and Boltzmann transport, 5 runs (10 atoms): from 9 s (7 bands, 280 irreducible k-points) to 36 s (7 bands, 1,710 irreducible k-points) on 4 vCPUs (AMD EPYC), summing to 78 s.", "BoltzTraP2, band interpolation and Boltzmann transport, 2 runs (10 atoms): 2.8 min (9 bands, 4,617 irreducible k-points) and 13 min (7 bands, 12,483 irreducible k-points) on 32 vCPUs.", "Together these used 11 vCPU-hours."]}}